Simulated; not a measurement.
{"formula": "AgGa4S7", "space_group": "Pmn2_1", "property": "magnetic ground state among collinear orders", "method": {"name": "r²SCAN+rVV10", "program": "dft", "known_error": "On insulators without a U in our tests, it told rightly whether a magnet has a net moment or is an antiferromagnet in 124 of 135, missed measured ordered moments by 0.4 μB on average, and gave an order to 9 of 22 that really have none. Its competing phases and elements may have used any of our builds. Put on one zero, their energies agreed within 0.13 meV per atom in nine of ten, but about one magnetic run in fifty ended in another state."}, "notes": ["The moments are spins alone, and a site's is that within a sphere whose radius is about 0.4 of its atom's shortest bond.", "A label such as S2 counts that element's sites, in the structure's order."], "caution": "Some of these results are doubtful; see the notes after them.", "values": {"magnetic_order": "ferromagnetic", "kind_of_order_is_decided_in_this_method": false, "net_moment_μB_per_formula_unit": 0.99, "magnetisation_T": 0.04, "site_moments_μB": {"Ag": 0.06, "S2": 0.21, "S3": 0.08}, "list_of_orders": [{"order": "spins opposed in none of the S2–S2 pairs at 5.51 Å and all at 6.57 Å", "energy_meV_per_magnetic_atom": -0.1}, {"order": "parallel spins", "energy_meV_per_magnetic_atom": 0}, {"order": "spins opposed in half of the S2–S2 pairs at 5.51 Å and none at 6.57 Å", "energy_meV_per_magnetic_atom": 1.2}, {"order": "spins opposed in half of the S2–S2 pairs at 5.51 Å and all at 6.57 Å", "energy_meV_per_magnetic_atom": 1.2}]}, "structure": {"cell": {"a": 14.248, "b": 6.572, "c": 6.139}, "sites": [["Ag", "2a", 0, 0.1663, 0], ["Ga", "4b", 0.1272, 0.6711, 0.1101], ["Ga", "4b", 0.2395, 0.8262, 0.5938], ["S", "2a", 0, 0.802, 0.9412], ["S", "4b", 0.1089, 0.6666, 0.4734], ["S", "4b", 0.143, 0.3603, 0.9491], ["S", "4b", 0.243, 0.1575, 0.4691]], "relaxed_in": "r²SCAN+rVV10", "starting_structure": "a calculated one from the Alexandria database"}, "ground_state": {"method": "r²SCAN+rVV10", "program": "dft", "energy_above_hull_meV_per_atom": 133}, "notes_on_the_results": {"notes": ["By their coarse meshes of k-points, the list's energies can be several meV off.", "The magnetic order is undecided, since the lowest states are too close to rank with confidence. One of them has opposed spins and no net moment, and the values are for another.", "No state is clearly lower than this one, of those found from 15 collinear starts. The list's distances and energies, per magnetic atom, are from rougher runs with fewer k-points, on the structure relaxed from parallel spins. With the full k-points, and relaxed only where that promised a gain, the best other state lies 0.1 meV per magnetic atom lower. That is so slight that parallel spins are shown by convention. The list leaves out further states, from +1.9 up. The atoms that count as magnetic here are 2/7 of the S.", "In r²SCAN+rVV10, a gap as narrow as this crystal's is often half the real one, or less."]}}